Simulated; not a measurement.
{"title": "AsH₂C(CH₃)₃(g) → AsH₂* + C(CH₃)₃*, at the two atoms of one dimer (bare In and bare P) on InP(001)-2×4 with mixed dimers", "sort": "dissociative adsorption", "process": "epitaxy on InP from the vapour, or its doping, pretreatment or contamination", "equation": "AsH₂C(CH₃)₃(g) → AsH₂* + C(CH₃)₃*", "surface": "InP(001)-2×4 with mixed dimers: one In–P dimer on a whole layer of paired In atoms. It is clean. The site is the two atoms of one dimer (In and P), which are bare. In the equation, * marks a group on the surface.", "molecules": ["tert-butylarsine"], "series": [{"series": "dissociative adsorption, as the reaction changes (crystal: InP; face: (001)-2×4 with mixed dimers; cover of the other sites: none; at the two atoms of one dimer (bare In and bare P))", "what_changes": "the reaction", "here": "AsH₂C(CH₃)₃(g) → AsH₂* + C(CH₃)₃*"}, {"series": "dissociative adsorption, as the face changes (reaction: AsH₂C(CH₃)₃(g) → AsH₂* + C(CH₃)₃*; crystal: InP; cover of the other sites: none)", "what_changes": "the face", "here": "(001)-2×4 with mixed dimers, at the two atoms of one dimer (bare In and bare P)"}], "method": {"slab": "The slab has 7 atomic layers, and was built at the bulk's r²SCAN+rVV10 lattice constants. Its lowest two layers are held, as is the underside's ending of H on three dangling bonds in four. The top's reconstruction and cover were chosen, and weren't tested against others. For this record DFT relaxed all but the 56 held atoms of the slab's 124 (In₅₀P₅₀H₂₄), in a periodic cell of 16.65 by 16.65 Å at 90° (2.77 nm²) that is 30 Å high. Any DFT that went into making the slab beforehand, as for its lattice constants, was done in our DFT code, another plane-wave PAW code.", "dft": "Plane-wave PAW DFT in VASP 6.6.1, with a cutoff of 500 eV, the single k-point (0.25, 0.25), Gaussian smearing of 0.02 eV and a dipole correction. Each gas is one molecule in a box, at the same cutoff. The PAW datasets are VASP's As_d, C_GW_new, H_GW, In_d and P_h, whose projectors are applied in real space on slabs. Structures were converged on r²SCAN+rVV10's own forces, to 0.03 eV/Å unless a doubt says otherwise, by our optimiser, in which a learned potential only chooses the next point, or for some of this step's minima by a preconditioned L-BFGS on DFT's forces alone. Each energy is then a single point from a fresh start, with its total moment held at a whole number. Where a closed shell on a slab had orbitals that polarise easily, or a narrow gap, a start with opposed moments was tried too, and a triplet if that won, if the gap was narrow or, in r²SCAN+rVV10, if one atom had filled and empty levels close together. A molecule with a small gap was tried at other total moments. Other methods began from r²SCAN+rVV10's moments, and on a slab kept an open shell's total. The lowest state is given, and that search can miss a lower one. The values in HSE06-D3(BJ), rev-vdW-DF2 and RPBE are such single points on r²SCAN+rVV10's structures, and not those methods' own minima or saddles. RPBE has no dispersion term, so can put a state that dispersion binds, as it does a large adsorbed molecule, far too high. Short launches in RPBE start each run, seed its spins, and print the charges of r²SCAN+rVV10's orbitals, which they then hold still. Their energies and forces, of which VASP can warn, aren't used.", "search": "Paths were searched with the potential PET-MAD (PET-MAD-S 1.6, learned from r²SCAN without spin), with D3(BJ) added. From 2 choices of reacting atoms it relaxed 112 poses with the bonds half made, tried to climb from 17 of them to saddles, and drove the bonds from 26 other starts, and found 5 paths, repeats included. The choices were of these sorts: AsH₂ goes to the In atom and C(CH₃)₃ to the P atom; AsH₂ goes to the P atom and C(CH₃)₃ to the In atom. One of the lowest paths was then tried in DFT. A path, or another reaction altogether, may exist."}, "known_errors": ["This sort of step missed our check against measurements. Against 3 measured activation energies of hydrides' and HCl's sticking on Si(001) and Ge(001), with zero-point terms added and the lowest of our mechanisms for each, r²SCAN+rVV10 was off by 0.33 eV on average (98% of their mean size), and too low in each. On the same structures the error was 0.26 eV (77%) in HSE06-D3(BJ), 0.21 eV (62%) in rev-vdW-DF2, 0.19 eV (57%) in RPBE. An apparent activation energy of sticking is only a rough measure of the saddle's energy from the gas. These checks, and any counts of repeated searches, are from calculations in our DFT code, another code. On our DFT code's structures for 81 cases, VASP's barriers and energies differed from that code's by a mean 0.016 eV in r²SCAN+rVV10 (1.4% of their mean size), by 0.009 eV or less in HSE06-D3(BJ) and RPBE (under 1%), and by 0.031 eV in rev-vdW-DF2 (3%). In the 38 quickest of 64 cases that were repeated whole, r²SCAN+rVV10's values differed by a median 0.013 eV (1%). But three of those searches ended with another path or site, and had values up to fourfold, or 1.5 eV, apart.", "In 94 random steps of this kind, a second search with two to four times the tries found a path more than 0.1 eV lower, or one with no barrier, in 6, where barriers averaged 1.0 eV. Six slower ones hadn't ended, and neither search can find a mechanism that wasn't among its routes.", "In our DFT code, a finer k-mesh moved barriers and reaction energies by under 0.01 eV on average (under 1%), and by 0.17 eV at most.", "Energies are electronic ones, extrapolated to no smearing, with no zero-point, thermal or entropy terms and no spin–orbit coupling. They hold for this slab and coverage, and the slab's size wasn't varied for this case."], "reacting_bonds": {"where_the_product's_search_began": "AsH₂ goes to the In atom and C(CH₃)₃ to the P atom", "bonds_to_form": ["As125–In2", "C126–P3"], "bonds_to_break": ["As125–C126"]}, "outcome": "No path for this step was found, so the barrier is unknown. One search ended thus: “The search hadn't ended after 94 DFT calculations.” The product is the lowest that a separate search with the potential found, relaxed by DFT.", "values": [{"quantity": "barrier", "definition": "No path was found.", "eV": null}, {"quantity": "adsorption energy", "definition": "The energy of the adsorbed complex less that of the reactants apart. It's negative where the gas binds, before it reacts. Only places near the reacting sites were searched.", "eV": {"r²SCAN+rVV10": -0.91, "HSE06-D3(BJ)": -1.12, "rev-vdW-DF2": -0.77, "RPBE": 0.05}, "agreement": "The slab's 3 methods with dispersion agree on the sign, and span 0.35 eV, or 38% of r²SCAN+rVV10's value. RPBE, without dispersion, has the opposite sign to r²SCAN+rVV10."}, {"quantity": "reaction energy", "definition": "The energy of the surface after the step less that of the reactants apart. It's negative where the step releases energy.", "eV": {"r²SCAN+rVV10": -1.36, "HSE06-D3(BJ)": -1.56, "rev-vdW-DF2": -1.22, "RPBE": -0.44}, "agreement": "The slab's 3 methods with dispersion agree on the sign, and span 0.34 eV, or 25% of r²SCAN+rVV10's value. RPBE, without dispersion, has the same sign as r²SCAN+rVV10."}], "notes": ["HSE06-D3(BJ)'s exact exchange is on VASP's coarser grid (PRECFOCK = Fast). "], "states": {"about": "All of these are r²SCAN+rVV10's, unless a key names another method. An atom's number is its place in the cell, and a bonded neighbour is any atom within about 1.3 times the sum of the covalent radii, which at a saddle can be a mere contact. Energies count from the surface before the step, with any arriving gas far away. Stiff vibrations are the harmonic ones above 1300 cm⁻¹, of the atoms around the reacting bonds alone. A slab's gap and edges are those of the whole thin slab at its k-points, surface states and underside included, so they aren't the material's own. Those points omit Γ, so they can overstate even the slab's gap, and serve only to compare states. Where a molecule has no bound empty level, its LUMO is a state of its box. The dipole is the whole cell's, and is positive where its positive end is on top. Bader's charges are from VASP's smooth valence density, in basins that critic2 found, and in tests lay up to 0.23 e from those of our DFT code (about 6% of Si's, and 10% of H's). ", "in_order": [{"state": "the surface before the step", "is": "a minimum", "bonded_neighbours_Å": {"In2": "P3 2.57, In10 2.82, In11 2.82", "P3": "In14 2.56, In15 2.56, In2 2.57"}, "bader_charges_e": {"In2": 0.44, "P3": -0.8}, "gap_eV": {"r²SCAN+rVV10": 1.37, "HSE06-D3(BJ)": 1.68}, "band_edges_from_the_vacuum_eV": {"r²SCAN+rVV10": {"highest_filled": -4.67, "lowest_empty": -3.3}, "HSE06-D3(BJ)": {"highest_filled": -4.75, "lowest_empty": -3.07}}, "dipole_e_Å": 0.25}, {"state": "the arriving gas", "is": "a molecule of AsC₄H₁₁", "lengths_Å": {"As125–C126": 2.01}, "stiff_vibrations_per_cm": [2152, 2167], "bonded_neighbours_Å": {"As125": "H139 1.52, H140 1.52, C126 2.01", "C126": "C131 1.52, C127 1.53, C135 1.53, As125 2.01"}, "bader_charges_e": {"As125": 0.71, "C126": -0.18}, "homo_lumo_gap_eV": {"r²SCAN+rVV10": 5.73, "HSE06-D3(BJ)": 5.98}}, {"state": "the adsorbed complex", "is": "a minimum off the path, the lowest that was found with the gas whole, which may lie at another site", "energy_eV": -0.91, "lengths_Å": {"As125–C126": 2.0, "As125–In9": 2.83, "H140–In12": 2.94}, "stiff_vibrations_per_cm": [2163, 2192], "bonded_neighbours_Å": {"In9": "P29 2.59, P25 2.59, As125 2.83, In10 2.86", "In12": "P28 2.57, P32 2.58, In11 2.87", "As125": "H140 1.51, H139 1.52, C126 2.00, In9 2.83", "C126": "C131 1.52, C135 1.52, C127 1.53, As125 2.00", "H140": "As125 1.51"}, "bader_charges_e": {"In9": 0.58, "In12": 0.53, "As125": 0.67, "C126": -0.17, "H140": -0.23, "sum over the atoms from the gas": 0.1}, "gap_eV": {"r²SCAN+rVV10": 1.35, "HSE06-D3(BJ)": 1.67}, "dipole_e_Å": 0.69, "other_bonds_since_the_reactants": "In9–As125 formed"}, {"state": "the surface after the step", "is": "a minimum", "energy_eV": -1.36, "lengths_Å": {"As125–In2": 2.64, "C126–P3": 1.89, "As125–C126": 4.37}, "stiff_vibrations_per_cm": [2151, 2167], "bonded_neighbours_Å": {"In2": "As125 2.64, P3 2.71, In11 2.83, In10 2.83", "P3": "C126 1.89, In14 2.61, In15 2.61, In2 2.71", "As125": "H139 1.52, H140 1.52, In2 2.64", "C126": "C135 1.52, C131 1.53, C127 1.53, P3 1.89"}, "bader_charges_e": {"In2": 0.46, "P3": -0.23, "As125": 0.21, "C126": -0.3, "sum over the atoms from the gas": -0.59}, "gap_eV": {"r²SCAN+rVV10": 1.31, "HSE06-D3(BJ)": 1.64}, "band_edges_from_the_vacuum_eV": {"r²SCAN+rVV10": {"highest_filled": -4.68, "lowest_empty": -3.37}, "HSE06-D3(BJ)": {"highest_filled": -4.79, "lowest_empty": -3.15}}, "dipole_e_Å": 0.23}]}, "structures": {"about": "Positions in Å of the reacting groups and the atoms that hold them, with the vacuum along +z. The slab is periodic in its plane, so two bonded atoms may be printed a cell apart. The minima and saddles are r²SCAN+rVV10's.", "the surface before the step": "In2 8.38 7.44 15.49; P3 8.40 9.98 15.84; In10 6.03 6.26 14.46; In11 10.74 6.30 14.44; In14 6.49 10.35 14.17; In15 10.31 10.32 14.16", "the surface after the step": "In2 8.39 7.04 16.09; P3 8.38 9.71 15.63; In10 6.22 6.27 14.46; In11 10.57 6.30 14.45; In14 6.32 10.32 14.15; In15 10.45 10.29 14.14; As125 8.56 6.61 18.69; C126 8.41 10.72 17.22; C127 7.19 10.35 18.06; H128 7.18 9.29 18.32; H129 7.20 10.93 18.99; H130 6.26 10.58 17.53; C131 9.70 10.39 17.98; H132 9.73 10.97 18.92; H133 9.75 9.33 18.24; H134 10.58 10.65 17.40; C135 8.38 12.21 16.88; H136 8.41 12.80 17.80; H137 9.23 12.50 16.26; H138 7.46 12.48 16.34; H139 8.40 5.12 18.41; H140 7.05 6.77 18.87"}, "run_times": ["relaxations with the learned potential PET-MAD and D3(BJ) (124 atoms): 44 s on 8 vCPUs (AMD EPYC).", "search for the step's paths with the learned potential PET-MAD and D3(BJ) (140 atoms): 6,312 s on 16 vCPUs (Intel Xeon).", "r²SCAN+rVV10 relaxation in VASP, with the learned potential PET-MAD choosing the steps, 5 runs (124 to 140 atoms): 2,259 to 3,879 s each on 32 vCPUs (AMD EPYC).", "r²SCAN+rVV10 single point in VASP, after a rough start in RPBE, 6 runs (124 to 140 atoms): 1,311 to 2,243 s each on 32 vCPUs (AMD EPYC).", "r²SCAN+rVV10 relaxation of a molecule in VASP, with the learned potential PET-MAD choosing the steps (16 atoms): 1,611 s on 8 vCPUs (AMD EPYC).", "r²SCAN+rVV10 single point of a molecule in VASP, after a rough start in RPBE (16 atoms): 206 s on 8 vCPUs (AMD EPYC).", "r²SCAN+rVV10 search for saddles and their ends in VASP, with the learned potential PET-MAD choosing the steps (140 atoms): 87,007 s on 32 vCPUs (Intel Xeon).", "r²SCAN+rVV10 relaxation in VASP, by a preconditioned L-BFGS (140 atoms): 3,812 s on 32 vCPUs (AMD EPYC).", "search for the lowest product with the learned potential PET-MAD and D3(BJ) (140 atoms): 559 s on 16 vCPUs (AMD EPYC).", "rev-vdW-DF2 single point of a molecule in VASP, after a rough start in RPBE (16 atoms): 117 s on 8 vCPUs (Intel Xeon).", "RPBE single point of a molecule in VASP, after a rough start in RPBE (16 atoms): 42 s on 8 vCPUs (Intel Xeon).", "HSE06-D3(BJ) single point of a molecule in VASP, after a rough start in RPBE (16 atoms): 48 s on 8 vCPUs (Intel Xeon).", "rev-vdW-DF2 single point in VASP, after a rough start in RPBE, 3 runs (124 to 140 atoms): 704 to 1,149 s each on 32 vCPUs (AMD EPYC, Intel Xeon).", "RPBE single point in VASP, after a rough start in RPBE, 3 runs (124 to 140 atoms): 450 to 980 s each on 32 vCPUs (AMD EPYC, Intel Xeon).", "HSE06-D3(BJ) single point in VASP, after a rough start in RPBE, 3 runs (124 to 140 atoms): 8,450 to 23,587 s each on 32 vCPUs (AMD EPYC).", "r²SCAN+rVV10 force constants by finite differences in VASP, 3 runs (124 to 140 atoms): 19,939 to 31,746 s each on 32 vCPUs (AMD EPYC, Intel Xeon).", "r²SCAN+rVV10 force constants by finite differences in VASP (16 atoms): 1,179 s on 8 vCPUs (AMD EPYC)."]}